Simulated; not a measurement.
{"formula": "Mg5Ga3", "space_group": "Cmmm", "property": "orbital make-up of the electronic states", "method": {"name": "r²SCAN, with Löwdin's projections of the states", "program": "our DFT code", "known_error": "In our tests on 61 crystals, our DFT code and VASP agreed within 0.05 eV on a centre and 1 point on a share nine times in ten, but another choice of orbitals often changes a share by 10 to 60% of itself, and typically moves a centre by 0.1 eV, or by 0.3 for an early metal's d and 0.7 for a metal's p."}, "notes": ["Our DFT code projects the states on free atoms' orbitals, made orthogonal by Löwdin's method, and our own script averages over energy, so counts and shares are approximate.", "A shell's centre is the mean energy of the middle 80% of its filled states, over all its element's atoms, and its marks are the means around their 10% and 90% points. Its count includes its share of the bonds, so a formally empty shell has one too.", "Energies are from the Fermi level, and states are counted down to −17 eV. A shell may have gaps between its marks, so its centre is a mean and needn't be a level. Weight in a distant band can pull a mark far out, and the centre too.", "Densities of states are of both spins, and are converged to about 5%, except beside narrow peaks and in dips. Those at the Fermi level are averaged over about 0.1 eV, so beside a steep edge they take in its tail.", "The rest of the states lies in shells that aren't named, such as most elements' outer s, or in no orbital, as between the atoms. Most metals' empty p shells aren't projected on, so their neighbours' counts and shares take in part of that weight."], "structure": {"cell": {"a": 8.058, "b": 8.829, "c": 4.359}, "sites": [["Mg", "2a", 0, 0, 0], ["Mg", "4e", 0.25, 0.25, 0], ["Mg", "4h", 0.2815, 0, 0.5], ["Ga", "2b", 0.5, 0, 0], ["Ga", "4j", 0, 0.22, 0.5]], "relaxed_in": "r²SCAN", "starting_structure": "a calculated one from the Alexandria database"}, "values": {"filled_shells": {"Ga 4s": {"electrons_per_atom": 1.6, "centre_eV": -6.0, "lower_mark_eV": -8.5, "upper_mark_eV": -1.8}, "Ga 4p": {"electrons_per_atom": 3.1, "centre_eV": -2.66, "lower_mark_eV": -6.1, "upper_mark_eV": -0.5}}, "states_at_the_fermi_level_per_eV_per_atom": 0.32, "mean_states_per_eV_per_atom_in_ranges_from_the_fermi_level": {"−1.5 to 0 eV": 0.35, "−0.3 to 0 eV": 0.36, "0 to 0.3 eV": 0.29, "0 to 1.5 eV": 0.35}, "shares_at_the_fermi_level_percent": {"Ga 4p": 61, "Ga 4s": 7, "the rest": 32}, "states_at_the_fermi_level_per_eV_per_atom_of_its_element": {"Ga 4s": 0.063, "Ga 4p": 0.52}}, "ground_state": {"method": "r²SCAN", "program": "our DFT code", "energy_above_hull_meV_per_atom": 53, "magnetic_order": "none"}, "notes_on_the_results": {"notes": ["Within 1.5 eV of the Fermi level the density of states, per eV and atom and averaged over about 0.1 eV, is highest (0.39) at −0.55 eV. Within 1.5 eV of the Fermi level it is lowest (0.28) at +0.15 eV.", "The remaining notes are on the crystal's structure and ground state.", "Another structure of this formula, one built by analogy with a form of Ca₅Ga₃, in space group I4/mcm, lies 23 meV per atom below the crystal."]}, "run_times": {"this_property": ["Our DFT code, r²SCAN single point with density of states (8 atoms, 288 k-points, 1,815-point k-mesh for the density of states): 13 s on 16 vCPUs (AMD EPYC)."]}}